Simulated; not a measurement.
{"formula": "RbDyS2", "space_group": "R-3m", "property": "point defect", "of": {"defect": "Ba on Rb's site"}, "method": {"name": "r²SCAN+rVV10 supercell at one k-point, searched from several starting structures in PBEsol, corrected for its size, and set against HSE06's band edges", "program": "VASP 6.6.1, with our DFT code for the band edges and the permittivity, and pydefect 0.10.1 for the correction"}, "notes": ["Charges from +1 to −1 were calculated, in a supercell of 48 atoms whose images lie 11.3 Å apart. There, at one mean-value k-point, away from Γ, VASP relaxed nine defect structures with PBEsol, and then, with r²SCAN+rVV10, the best at each charge that the defect held. A relaxation stops, often at its first step in the second functional, once it is predicted to gain under 4 meV more in the first or 8 meV in the second, and that gain is counted. One that runs out of steps may have up to 50 meV left. The size correction (after Kumagai and Oba) uses a static permittivity of 7.3 to 13.0 by axis.", "The remaining notes are on the crystal's structure and ground state.", "Dy is calculated as trivalent, with its 4f electrons held in the core, so their moment and levels are left out. Its PAW file is pslibrary's, regenerated with an added f projector that was set by agreement with VASP.", "The gap in r²SCAN+rVV10 is usually too narrow, but the 4f levels that are left out, above all Pr's and Tb's, can really lie inside a wide gap, and make the real one narrower still."], "caution": "Some of these results are doubtful; see the notes after them.", "structure": {"cell": {"a": 4.036, "c": 22.828}, "sites": [["Rb", "3a", 0, 0, 0], ["Dy", "3b", 0, 0, 0.5], ["S", "6c", 0, 0, 0.2312]], "relaxed_in": "r²SCAN+rVV10", "starting_structure": "a measured one from the Crystallography Open Database"}, "values": {"host_band_gap_eV": 3.19, "stable_charges": [1, 0], "transition_levels": [{"charges": "+1/0", "above_valence_band_eV": 3.13, "below_conduction_band_eV": 0.06, "kind": "shallow donor"}], "formation_energy_with_fermi_level_at_valence_band_top_eV": {"+1": -2.45, "0": 0.68}, "formation_energy_with_fermi_level_in_mid_gap_eV": -0.86, "growth_for_these_energies": {"favours_the_defect": "most", "chemical_potentials_from_elements_at_0_K_eV": {"Ba": -1.53, "Rb": -0.7}, "in_equilibrium_with": ["solid BaS from the Materials Project", "solid DyS from the Materials Project"]}}, "ground_state": {"method": "r²SCAN+rVV10", "program": "our DFT code", "energy_above_hull_meV_per_atom": 0, "magnetic_order_without_4f_moments": "none"}, "notes_on_the_results": {"notes": ["Aligned by the mean electrostatic potential, HSE06's valence-band top lies 0.36 eV below r²SCAN+rVV10's, and its conduction-band bottom 0.23 eV above r²SCAN+rVV10's, whose gap is 2.61 eV with the supercell's settings. The 4f electrons of Dy are held in the core, so any band edge, level or trapping that they would bring is left out. Unless it is said below, a deep level stays put while those edges move, so its depth changes by that edge's shift.", "The level (+1/0) is shallow: no deeper state of its electron was found by a search that began in PBEsol, and a hydrogen-like model with a calculated band mass of 0.51 free-electron masses binds it by roughly 0.061 eV.", "At a charge of +1, it has 6 S at 3.20 Å, where Rb had 6 S at 3.30 Å.", "At a charge of −1 the extra electrons spread widely from each of the search's usual starting structures that settled in PBEsol, whose conduction band lies too low. So three distorted starting structures were relaxed again at a k-point where that band lies 0.28 eV higher. None gave a settled structure with those electrons localised in the gap. A DX centre isn't ruled out.", "With the Fermi level less than 2.45 eV above the valence-band top its energy is below zero, so it would form until it had pushed the Fermi level back.", "Only the nearest neighbours are listed, so longer bonds may be left out. HSE06 often makes so wide a gap too narrow, by a few tenths of an eV or, in the widest, by over 2 eV, so levels may lie further from one edge or both than is given, and one just inside the true gap may be missed. The edges' error also passes into the formation energies of charged states, and of those with a shallow or localised carrier."], "on_the_method": {"known_error": "Twenty donors' levels were 0.15 eV from measured ones on average, but the seven deeper than 0.1 eV were 0.4 off and the worst 1.4; formation energies were 0.5 eV off for Schottky and Frenkel pairs, nearly all in halides, and a like calculation of neutral oxygen vacancies was 0.8 eV off."}}, "run_times": {"this_property": ["Our DFT code, r²SCAN single point, 2 runs (4 atoms): 5 s (100 k-points) and 6 s (432 k-points) on 4 vCPUs (AMD EPYC).", "Our DFT code, r²SCAN single point with band energies, 3 runs (4 atoms): from 5 s (100 k-points, bands at 8 k-points) to 6 s (196 k-points, bands at 4 k-points) on 4 vCPUs (AMD EPYC), summing to 17 s.", "Our DFT code, HSE06 single point (4 atoms, 100 k-points): 11 s on 16 vCPUs (AMD EPYC).", "Our DFT code, r²SCAN DFPT Γ-point phonons, permittivity and Born charges with their ground state (4 atoms, 100 k-points, 240-point k-mesh for the field's response in a reduced basis, 1,400-point k-mesh for the sum of the electric susceptibility): 2.7 min on 4 vCPUs (AMD EPYC).", "pydefect, finite-size charge corrections, 8 runs: 2 to 3 s each on 4 vCPUs (AMD EPYC), summing to 17 s.", "Its runs, timed or not, include those on the perfect crystal, and any on an element, but not those behind its hull of competing phases."]}}